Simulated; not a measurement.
{"formula": "CaMg2As2", "space_group": "P-3m1", "property": "point defect", "of": {"defect": "C on As's site"}, "method": {"name": "HSE06 supercell at one k-point, with the atoms held where r²SCAN left them after a search in PBEsol, and corrected for its size", "program": "VASP 6.6.1, with our DFT code for the band gap and the permittivities, and pydefect 0.10.1 for the correction", "known_error": "Only two deep acceptors' levels were checked, which were 0.06 and 0.13 eV deeper than measured; it binds localised holes less deeply than our study in r²SCAN, by up to 2 eV in the widest gaps."}, "notes": ["Charges from +1 to −1 were calculated, in a supercell of 50 atoms whose images lie 10.4 Å apart. There, at one mean-value k-point, away from Γ, VASP relaxed eleven defect structures with PBEsol, and then, with r²SCAN, the best at each charge that the defect held. A relaxation stops, often at its first step in the second functional, once it is predicted to gain under 4 meV more in the first or 8 meV in the second, and that gain is counted. One that runs out of steps may have up to 50 meV left. The size correction (after Kumagai and Oba) uses a static permittivity of 13.2 to 15.6 by axis.", "Only the nearest neighbours are listed, so longer bonds may be left out.", "The remaining notes are on the crystal's structure and ground state.", "The gap in r²SCAN is typically 20 to 30% too narrow, by our tests."], "caution": "Some of these results are doubtful; see the notes after them.", "structure": {"cell": {"a": 4.347, "c": 7.117}, "sites": [["Ca", "1a", 0, 0, 0], ["Mg", "2d", "1/3", "2/3", 0.3662], ["As", "2d", "1/3", "2/3", 0.7492]], "relaxed_in": "r²SCAN", "starting_structure": "a measured one from the Crystallography Open Database"}, "values": {"host_band_gap_eV": 1.91, "stable_charges": [0, -1], "further_charges_may_be_stable": true, "transition_levels": [{"charges": "0/-1", "above_valence_band_eV": null, "below_conduction_band_eV": null}]}, "ground_state": {"method": "r²SCAN", "program": "our DFT code", "energy_above_hull_meV_per_atom": 0, "magnetic_order": "none"}, "notes_on_the_results": {"notes": ["VASP then ran HSE06 on three of the defect's structures and on the perfect cell, with the atoms held. Those are the states that were stable in r²SCAN or might become so, and the hybrid hasn't tested any other charge. The valence-band top is the perfect cell's highest level, moved by r²SCAN's step from its k-point to the true top, and the gap of 1.9 eV is HSE06's by our DFT code.", "As the Fermi level rises through the gap, the defect's charge goes from 0 to −1. (0/−1) isn't settled: at a charge of 0, the study in r²SCAN, with self-interaction taken out, traps its hole, and the hybrid binds it less than that study does, and by under 0.6 eV if at all, on a structure from that study. It isn't known whether the defect can turn positive.", "Counting from the valence-band top, the study from r²SCAN's energies, in the same gap, has (0/−1) at 0.34 eV. That study's energy at a charge of 0 isn't plain r²SCAN's, whose self-interaction tends to spread a carrier. The trapped hole's energy is taken from its orbital, as calculated in the same structure without that carrier.", "At a charge of −1, it has 4 Mg at 2.24 to 2.45 Å and 3 Ca at 2.98 Å, where As had 4 Mg at 2.64 to 2.73 Å and 3 Ca at 3.08 Å.", "With self-interaction taken out, the study in r²SCAN traps a hole 0.34 eV from the valence-band top, at a charge of 0. Methods can differ by half an eV or more on such a carrier, even on one structure.", "These further numbers aren't settled. A state at a charge of 0 isn't counted, since a carrier is bound less than in r²SCAN with its self-interaction taken out. If it is counted, then by HSE06's own states, at 0 and −1, (0/−1) lies 0.28 eV above the valence-band top.", "No starting structure put a second hole into the first one's distortion, so a state with two may lie lower than any here, which would deepen its level or add one."]}, "run_times": {"this_property": ["Our DFT code, r²SCAN single point (5 atoms, 108 k-points): 4 s on 4 vCPUs (AMD EPYC).", "Our DFT code, HSE06 single point with band energies (5 atoms, 108 k-points, bands at 2 k-points): 23 s on 16 vCPUs (AMD EPYC).", "Our DFT code, r²SCAN single point with band energies (5 atoms, 196 k-points, bands at 4 k-points): 5 s on 4 vCPUs (AMD EPYC).", "Our DFT code, r²SCAN DFPT Γ-point phonons, permittivity and Born charges with their ground state (5 atoms, 144 k-points, 405-point k-mesh for the density and further k-points of its own for the field's response): 19 s on 16 vCPUs (AMD EPYC).", "pydefect, finite-size charge corrections, 14 runs: 2 to 3 s each on 4 vCPUs (AMD EPYC), summing to 30 s.", "Its runs, timed or not, include those on the perfect crystal, and the semilocal search for the defect's structures."]}}